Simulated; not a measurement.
{"formula": "Zr3SiO8", "space_group": "I-42m", "property": "core-level shift in X-ray photoemission", "of": {"line": "Si 2p", "reference": "silicon, in space group 227"}, "method": {"name": "r²SCAN without spin–orbit coupling, with a core electron taken out of one atom in a supercell of 96 atoms, and the valence electrons relaxed (ΔSCF). Our own script subtracts the reference crystal's result", "program": "VASP 6.6.1, with our DFT code and pydefect 0.10.1 for a charged supercell's images", "known_error": "In our tests on 16 lines of oxides with a gap, 11 shifts were 0.4 to 1.5 eV above the measured ones, by 1.1 on average, and the others, which were Ti's and those of the narrow-gap Bi₂O₂Se, were up to 0.8 below them."}, "notes": ["The hole leaves the supercell charged. The screening part includes a correction of +0.44 eV for its periodic images, with the electrons' permittivity of 4.4 to 4.7 that our DFT code gives in r²SCAN.", "Where Si is bonded to oxygen or fluorine, as here, its line is less sure than usual. In our tests on oxides, a second code's shifts differed from VASP's by 0.3 to 0.5 eV.", "Counted from the valence band's top, as the known error's measurements of such crystals are too, a shift tells as much of that top as of the atom's charge. Counted from the Fermi level, as most spectra are, the line would lie higher by up to that top's real distance from the conduction band. The top is r²SCAN's, whose error differs between kinds of state, so a small shift between two crystals with unlike tops may be the functional's.", "The reference is counted from its valence band's top, so the shift is higher than it would be from its Fermi level, by up to its gap. The reference's hole is corrected for its periodic images, and that is subtracted with it.", "A positive shift is a higher binding energy than the reference's. The initial-state part is from the level's depth in the ground state, and the screening part is positive where the hole is screened less well than in the reference. Satellites, vibrations and surfaces are left out.", "The level's depth is from the crystal's own cell, and the screening part from two runs of the supercell with the same settings, with the hole and without. There the hole's atom is a species of its own, and the others may have softer PAW files.", "The reference was calculated at its measured structure.", "The remaining notes are on the crystal's structure and ground state.", "The gap in r²SCAN is typically 20 to 30% too narrow, by our tests."], "values": {"binding_energy_from_the_valence_band_top_eV": 99.43, "binding_energy_shift_eV": 0.64, "initial_state_part_eV": -1.13, "screening_part_eV": 1.77, "counted_from": "the valence band's top", "reference_counted_from": "the valence band's top"}, "structure": {"cell": {"a": 4.966, "c": 10.455}, "sites": [["Zr", "2a", 0, 0, 0], ["Zr", "4d", 0, 0.5, 0.25], ["Si", "2b", 0, 0, 0.5], ["O", "8i", 0.1893, 0.1893, 0.1613], ["O", "8i", 0.201, 0.201, 0.4161]], "relaxed_in": "r²SCAN", "starting_structure": "a calculated one from the Open Quantum Materials Database"}, "ground_state": {"method": "r²SCAN", "program": "our DFT code", "energy_above_hull_meV_per_atom": 47, "magnetic_order": "none"}, "run_times": {"this_property": ["Our DFT code, r²SCAN DFPT permittivity and Born charges with their ground state (12 atoms, 75 k-points, further k-points of its own for the field's response): 14 s on 4 vCPUs (AMD EPYC).", "pydefect, image-charge correction, 2 runs: 1 to 2 s each on 4 vCPUs (AMD EPYC).", "Our DFT code, r²SCAN DFPT permittivity and Born charges with their ground state (2 atoms, 9×9×9 k-mesh, further k-points of its own for the field's response): 3 s on 4 vCPUs (AMD EPYC).", "Its runs, timed or not, include those on its reference."]}}